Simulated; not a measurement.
{"formula": "YIr2", "space_group": "Fd-3m", "property": "relaxed structure and ground state", "method": {"name": "PBE", "program": "dft", "in_general": "The crystal is relaxed with density functional theory in a plane-wave PAW code, using PBE, a GGA functional, with spin. DFT starts from a learned potential's guess (PET-MAD or PET-OMat) where that lies near the starting structure, and from the starting structure too where the guess goes far. A few collinear magnetic orders are tried wherever a moment survives, and the relaxation keeps the starting symmetry unless such an order lowers it. All this is at 0 K, for perfectly ordered crystals, without zero-point energy, spin–orbit coupling, a Hubbard U or long-range dispersion forces."}, "values": {"volume_Å3_per_atom": 18.15, "density_g_per_cm3": 14.44, "formation_energy_eV_per_atom": -0.804, "band_gap_eV": 0.0, "magnetic_order": "none"}, "structure": {"origin_choice": 2, "cell": {"a": 7.58}, "sites": [["Y", "8a", 0.125, 0.125, 0.125], ["Ir", "16d", 0.5, 0.5, 0.5]], "relaxed_in": "PBE", "starting_structure": "a measured one from the Crystallography Open Database", "before_relaxation": {"space_group": "Fd-3m", "origin_choice": 2, "cell": {"a": 7.5}, "sites": [["Y", "8a", 0.125, 0.125, 0.125], ["Ir", "16d", 0.5, 0.5, 0.5]]}}, "measured": ["Measured at an unlisted temperature: a = 7.500 Å (Compton and Matthias, Acta Crystallographica 12, 651, 1959; COD 2310885). The relaxed volume is 3.2% larger."], "notes_on_the_results": {"notes": ["Relaxed YIr₂: space group Fd-3m, 6 atoms in the primitive cell, 18.15 Å³ per atom, 14.44 g/cm³", "Neighbours: Y has 12 Ir at 3.14 Å and 4 Y at 3.28 Å. Ir has 6 Ir at 2.68 Å and 6 Y at 3.14 Å [icosahedron].", "Formation energy: −0.804 eV per atom, from hcp Y (space group P6_3/mmc) and fcc Ir (space group Fm-3m).", "Magnetism: no moments. No lower state came from starting with parallel spins.", "Band gap (PBE): none, so it is a metal. The density of states at the Fermi level, averaged over about 0.1 eV, is 0.56 per eV per atom."]}, "run_times": {"this_calculation": ["PBE single point, 5 runs (6 atoms): from 5 s (5×5×5 k-mesh, spin-polarised) to 8 s (9×9×9 k-mesh) on 4 vCPUs (AMD EPYC), summing to 31 s.", "PBE relaxation (6 atoms, 7×7×7 k-mesh, 5 steps): 7 s on 4 vCPUs (AMD EPYC).", "PBE single point with band energies (6 atoms, 432 k-points, bands at 72 k-points): 7 s on 4 vCPUs (AMD EPYC).", "Together these used 3.0 vCPU-minutes."]}}